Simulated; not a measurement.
{"formula": "ZrTi2Co", "space_group": "Pnma", "property": "Bader charges", "method": {"name": "r²SCAN, with Bader's analysis of the density", "program": "our DFT code", "known_error": "In our tests on over 100 crystals, our DFT code's and VASP's mean charges of an element differed by 0.01 e in the median, and by about 0.3 e at most, in perchlorates, where our DFT code's match a calculation with all the electrons."}, "notes": ["A Bader charge is not an oxidation state: in a salt it's usually smaller, and in an alloy it also counts how the atoms share the space.", "Our own script averages the atoms' charges, and gives any maximum of the density on a bond between two like atoms of a non-metal or metalloid to those atoms.", "Electrons between the atoms, as in an electride, count as an atom's unless the density has a maximum there.", "The remaining notes are on the crystal's structure and ground state.", "r²SCAN puts the magnetic metals Cr, Fe and Co too low in energy beside many of their compounds, so one that has been made can seem unstable, most of all where that element is among its competing phases."], "caution": "The crystal's structure or ground state is in some doubt; see the notes after the results.", "values": {"mean_charges_e": {"Zr": 0.93, "Ti": 0.71, "Co": -2.35}, "mean_basin_volumes_Å3": {"Zr": 17.8, "Ti": 13.8, "Co": 22.0}}, "structure": {"cell": {"a": 7.761, "b": 6.383, "c": 5.435}, "sites": [["Zr", "4c", 0.0274, 0.25, 0.0916], ["Ti", "8d", 0.1755, 0.0406, 0.6053], ["Co", "4c", 0.4046, 0.25, 0.8542]], "relaxed_in": "r²SCAN", "starting_structure": "a calculated one from the Alexandria database"}, "ground_state": {"method": "r²SCAN", "program": "our DFT code", "energy_above_hull_meV_per_atom": 84, "magnetic_order": "none"}, "notes_on_the_results": {"notes": ["The remaining notes are on the crystal's structure and ground state.", "Another structure of this formula, one from OQMD in space group Cmcm, lies 38 meV per atom below the crystal."]}, "run_times": {"this_property": ["Our DFT code, r²SCAN single point with Bader charges (16 atoms, 336 k-points): 38 s on 16 vCPUs (Intel Xeon)."]}}